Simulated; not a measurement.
{"material": "amorphous SiO₂/largely crystalline HfO₂ with an oxide layer of Na", "family": "dipole layers between amorphous silica and largely crystalline hafnia", "design": {"dopant": "Na", "codopant": null, "share": 50}, "added_cations_1e14_per_cm2": {"Na": 7.26}, "method": "Learned potentials made this structure. NEP89 quenched the two films, and PET-MAD relaxed them, and then, with every mass set to 25 u, melted the middle of the stack at 5000 K, held it at 3200 K for 4.5 ps, cooled it to 1400 K in 9 ps and then to 100 K, and relaxed it. r²SCAN at 500 eV (PAW, Γ point, dipole correction) then relaxed it for up to 12 steps, towards 0.12 eV/Å. Atoms tagged 0 stayed where the potentials put them, and those tagged 2 moved as one body. The undoped stacks' and crystalline oxides' values were calculated beforehand in the DFT code, with the same PAW files. A threshold shift is the vacuum step of a blank, which is the same stack with a layer of HfO₂, less this stack's.", "check_against_measurements": "This method missed its check: for six elements, differences between mean shifts were 0.32 V off, where 0.25 was allowed and predicting no change gives 0.44. That supports a large change's direction, and not its size. The other quantities are unchecked. No measured shift was compared for Na.", "limits": "There is no silicon channel, gate metal or fixed charge, and the layer was put at the interface by hand. The potentials have no explicit long-range electrostatics. PET-MAD's energies favour large dipoles more than r²SCAN's do, so it probably exaggerates differences between layers. The slab's free faces can set its gap. The melt's height is fixed by an assumed volume for each oxide, which the added thickness mostly repeats.", "note": "This is one small glass. Its step scatters from glass to glass by 0.6 to 1.2 V, depending on the layer, so only the mean of many is a prediction. A state's shares are as the DFT code divides it among the atoms, and another division would give other shares.", "zero_of_the_shifts": "The blank only adds HfO₂ to HfO₂, which should shift nothing, yet its vacuum step lies 0.26 ± 0.05 V from that of the stack with no layer, for an unknown cause. So the zero of these shifts is unsure by about that much, and those from the blank were mostly more negative than the measured ones.", "threshold_shift_of_all_cells_V": {"mean": -1.595, "standard_error": 0.097, "cells": 127, "mean_from_the_stack_with_no_layer": -1.33}, "r2SCAN": {"vacuum_step_hafnia_less_silica_eV": -0.875, "slab_gap_eV": 3.684, "highest_filled_state_shares": {"O": 0.92, "Si": 0.0, "Hf": 0.07, "Na": 0.01}, "lowest_empty_state_shares": {"O": 0.58, "Si": 0.29, "Hf": 0.02, "Na": 0.11}, "threshold_shift_V": -0.983, "largest_force_left_eV_per_angstrom": 0.06, "dopants": {"Na": {"effective_coordination_number": 3.55, "oxygen_bond_angstrom": 2.318, "share_of_its_oxygens_on_Si": 0.58, "share_of_its_oxygens_on_Hf": 0.53}}, "Si_O_Si_bridges": 43, "oxygens_on_one_Si": 9, "O_O_bonds": 0}, "structure_from_the_learned_potentials": {"cell_angstrom": [10.5, 10.5, 28.0], "elements": "O O Si O Si O O O O O Si Si O O O O O O O Si O O Si O O O O O Si O O O O Si O Si O Si O O Si O O O Si O O O Si O Si Si Si Si Si O O O O O O O O O Si Si Si Si O Si O Si Hf O O O Hf Hf O O O O O O Hf Hf O O O O O O O O O O O O O O O Hf Hf O O Hf Hf O O Hf Hf O O O Hf O O Hf Hf Hf O Hf O O O O O Hf O O Hf Hf O Hf O O O O Hf Hf O O Hf Hf Na O Na Na O Na Na O O Na Na Na", "tags": "000100110111100000111011001101010000010101100100101111111100111110000000112212212121222121111221222222112111122221221122112121122211211112121112111111111111", "positions_angstrom": [[3.497, 2.172, 6.168], [4.709, 10.22, 8.495], [0.591, 2.062, 8.53], [7.625, 2.678, 8.977], [2.102, 1.363, 6.178], [1.678, 7.81, 5.071], [0.712, 1.777, 10.127], [2.355, 3.129, 14.315], [9.574, 1.588, 8.187], [8.62, 1.136, 10.718], [7.054, 4.041, 9.53], [9.402, 5.077, 11.174], [5.918, 3.714, 10.595], [1.025, 2.388, 5.513], [9.637, 4.157, 6.261], [4.038, 8.484, 5.723], [7.383, 0.137, 8.137], [5.687, 0.768, 6.328], [4.598, 6.886, 10.979], [5.961, 3.728, 12.185], [10.22, 6.154, 10.27], [10.448, 8.305, 8.804], [4.658, 1.027, 9.534], [8.002, 5.025, 10.386], [1.365, 6.654, 7.451], [8.922, 6.267, 7.882], [8.292, 7.949, 10.259], [2.344, 7.756, 9.718], [2.509, 8.99, 5.829], [7.387, 7.375, 12.786], [2.26, 10.498, 5.303], [3.596, 1.215, 10.634], [4.19, 7.248, 8.099], [8.236, 1.189, 9.006], [9.948, 6.637, 5.536], [6.011, 10.142, 7.47], [7.526, 5.428, 5.842], [3.697, 6.806, 9.587], [5.747, 3.474, 6.243], [9.684, 8.761, 12.461], [4.978, 2.168, 6.783], [9.281, 5.601, 12.704], [9.904, 3.568, 11.218], [4.911, 2.234, 8.426], [9.001, 5.64, 6.39], [6.91, 4.661, 13.113], [5.216, 6.1, 6.203], [1.629, 1.094, 7.727], [10.131, 1.972, 11.322], [0.963, 3.523, 7.89], [3.676, 5.566, 11.605], [9.361, 7.157, 9.243], [7.058, 0.87, 11.586], [2.717, 2.025, 15.372], [7.878, 5.976, 13.492], [3.245, 5.256, 9.992], [4.45, 4.296, 12.427], [1.478, 0.922, 15.476], [6.573, 4.87, 8.296], [2.074, 9.091, 7.381], [6.566, 2.143, 12.541], [6.175, 0.833, 10.281], [10.416, 1.485, 12.754], [4.229, 1.356, 15.386], [8.259, 8.476, 11.878], [6.244, 4.941, 6.689], [4.938, 7.596, 6.731], [1.471, 7.997, 8.377], [6.199, 8.6, 7.003], [1.042, 6.544, 5.852], [1.518, 5.007, 5.568], [0.704, 3.779, 6.288], [10.025, 9.024, 18.808], [4.544, 2.603, 18.847], [6.378, 6.474, 21.114], [9.878, 3.951, 20.924], [6.39, 3.641, 18.751], [8.128, 5.359, 21.406], [8.124, 9.238, 22.86], [6.26, 10.27, 17.171], [6.378, 3.95, 20.922], [8.085, 5.11, 19.116], [2.878, 6.473, 21.116], [9.994, 10.254, 17.261], [4.627, 5.36, 21.406], [1.126, 0.111, 21.392], [8.131, 6.799, 22.926], [8.139, 2.526, 18.965], [9.877, 1.23, 21.106], [2.902, 10.484, 17.451], [9.412, 7.431, 17.77], [8.169, 0.909, 15.342], [4.614, 5.07, 19.309], [4.625, 9.239, 22.864], [4.628, 6.798, 22.929], [1.069, 5.077, 19.253], [6.375, 9.202, 20.911], [4.626, 3.985, 22.875], [9.878, 6.476, 21.104], [4.625, 1.543, 22.921], [9.878, 9.205, 20.909], [6.378, 7.948, 22.497], [4.715, 6.434, 17.784], [4.701, 10.372, 19.232], [2.878, 9.2, 20.91], [8.057, 6.041, 17.156], [9.863, 3.67, 18.762], [1.15, 2.574, 19.012], [6.428, 2.291, 17.156], [1.126, 5.359, 21.405], [9.878, 7.947, 22.491], [1.128, 3.985, 22.877], [1.127, 1.542, 22.923], [6.216, 4.999, 17.202], [2.878, 7.948, 22.497], [2.876, 1.226, 21.105], [1.172, 7.052, 15.648], [4.679, 1.138, 17.436], [9.877, 2.692, 22.504], [6.377, 2.692, 22.503], [2.7, 2.559, 16.992], [1.092, 1.1, 17.582], [8.126, 3.985, 22.879], [9.87, 4.951, 17.128], [2.876, 3.949, 20.921], [4.684, 7.778, 19.317], [3.641, 7.956, 17.071], [4.626, 0.11, 21.39], [1.122, 6.798, 22.926], [6.377, 1.226, 21.108], [8.192, 1.064, 17.257], [2.807, 3.842, 18.758], [8.127, 1.543, 22.925], [3.024, 8.967, 18.767], [1.122, 10.346, 19.285], [7.994, 6.101, 15.081], [1.291, 7.89, 18.67], [1.126, 9.238, 22.863], [0.921, 6.361, 17.365], [8.127, 0.113, 21.391], [6.616, 7.497, 17.566], [8.128, 10.019, 19.135], [6.284, 9.07, 18.799], [2.877, 2.692, 22.5], [2.341, 9.033, 15.588], [2.51, 6.023, 12.535], [2.605, 2.397, 12.147], [2.356, 5.361, 14.611], [7.302, 9.901, 12.207], [6.893, 9.536, 14.942], [6.4, 2.364, 14.917], [9.912, 2.292, 17.158], [2.877, 5.359, 17.363], [10.346, 2.592, 14.769], [0.968, 7.485, 11.922], [10.035, 10.313, 14.171]]}, "structure_after_r2SCAN": {"cell_angstrom": [10.5, 10.5, 28.0], "elements": "O O Si O Si O O O O O Si Si O O O O O O O Si O O Si O O O O O Si O O O O Si O Si O Si O O Si O O O Si O O O Si O Si Si Si Si Si O O O O O O O O O Si Si Si Si O Si O Si Hf O O O Hf Hf O O O O O O Hf Hf O O O O O O O O O O O O O O O Hf Hf O O Hf Hf O O Hf Hf O O O Hf O O Hf Hf Hf O Hf O O O O O Hf O O Hf Hf O Hf O O O O Hf Hf O O Hf Hf Na O Na Na O Na Na O O Na Na Na", "tags": "000100110111100000111011001101010000010101100100101111111100111110000000112212212121222121111221222222112111122221221122112121122211211112121112111111111111", "positions_angstrom": [[3.497, 2.172, 6.168], [4.709, 10.22, 8.495], [0.591, 2.062, 8.53], [7.63, 2.674, 8.959], [2.102, 1.363, 6.178], [1.678, 7.81, 5.071], [0.728, 1.686, 10.114], [2.508, 2.579, 14.228], [9.574, 1.588, 8.187], [8.613, 1.085, 10.694], [7.03, 4.017, 9.521], [9.416, 5.01, 11.083], [5.89, 3.635, 10.56], [1.025, 2.388, 5.513], [9.637, 4.157, 6.261], [4.038, 8.484, 5.723], [7.383, 0.137, 8.137], [5.687, 0.768, 6.328], [4.554, 6.778, 10.975], [5.929, 3.606, 12.15], [10.229, 6.108, 10.207], [10.448, 8.305, 8.804], [4.661, 1.019, 9.519], [7.979, 4.998, 10.371], [1.365, 6.654, 7.451], [8.922, 6.267, 7.882], [8.247, 7.871, 10.191], [2.34, 7.703, 9.71], [2.509, 8.99, 5.829], [7.437, 7.269, 12.757], [2.26, 10.498, 5.303], [3.591, 1.154, 10.611], [4.19, 7.248, 8.099], [8.236, 1.189, 9.006], [9.948, 6.637, 5.536], [6.011, 10.142, 7.47], [7.526, 5.428, 5.842], [3.683, 6.747, 9.563], [5.747, 3.474, 6.243], [9.713, 8.647, 12.313], [4.978, 2.168, 6.783], [9.321, 5.475, 12.625], [9.898, 3.498, 11.045], [4.911, 2.234, 8.426], [9.001, 5.64, 6.39], [6.899, 4.576, 12.985], [5.216, 6.1, 6.203], [1.629, 1.094, 7.727], [10.114, 1.92, 11.276], [0.963, 3.523, 7.89], [3.646, 5.419, 11.519], [9.369, 7.141, 9.219], [7.052, 0.765, 11.546], [2.816, 1.34, 15.149], [7.911, 5.818, 13.386], [3.259, 5.172, 9.884], [4.415, 4.173, 12.386], [1.556, 0.27, 15.177], [6.573, 4.87, 8.296], [2.074, 9.091, 7.381], [6.555, 2.033, 12.5], [6.178, 0.815, 10.243], [10.365, 1.482, 12.729], [4.309, 0.652, 15.141], [8.263, 8.38, 11.801], [6.244, 4.941, 6.689], [4.938, 7.596, 6.731], [1.471, 7.997, 8.377], [6.199, 8.6, 7.003], [1.042, 6.544, 5.852], [1.518, 5.007, 5.568], [0.704, 3.779, 6.288], [10.106, 8.216, 18.54], [4.601, 1.769, 18.611], [6.445, 5.609, 20.842], [9.945, 3.086, 20.652], [6.449, 2.82, 18.49], [8.195, 4.494, 21.134], [8.191, 8.373, 22.588], [6.301, 9.443, 16.926], [6.445, 3.085, 20.651], [8.159, 4.265, 18.864], [2.945, 5.608, 20.844], [10.068, 9.431, 16.973], [4.694, 4.495, 21.134], [1.193, -0.754, 21.12], [8.198, 5.934, 22.654], [8.205, 1.692, 18.714], [9.944, 0.366, 20.834], [2.956, 9.657, 17.129], [9.506, 6.572, 17.611], [8.134, 0.12, 15.132], [4.704, 4.23, 19.032], [4.692, 8.374, 22.592], [4.695, 5.933, 22.658], [1.11, 4.233, 18.976], [6.442, 8.337, 20.639], [4.693, 3.12, 22.604], [9.945, 5.612, 20.832], [4.692, 0.678, 22.649], [9.945, 8.34, 20.637], [6.445, 7.084, 22.225], [4.792, 5.619, 17.525], [4.738, 9.544, 18.964], [2.945, 8.335, 20.638], [8.129, 5.264, 16.951], [9.921, 2.834, 18.495], [1.205, 1.736, 18.747], [6.477, 1.467, 16.938], [1.193, 4.494, 21.133], [9.945, 7.082, 22.22], [1.195, 3.12, 22.605], [1.194, 0.678, 22.651], [6.311, 4.182, 16.915], [2.945, 7.083, 22.225], [2.944, 0.361, 20.833], [1.211, 6.24, 15.426], [4.732, 0.321, 17.191], [9.944, 1.828, 22.232], [6.444, 1.827, 22.231], [2.773, 1.76, 16.787], [1.157, 0.288, 17.296], [8.193, 3.12, 22.607], [9.907, 4.109, 16.8], [2.943, 3.084, 20.649], [4.712, 6.948, 19.054], [3.756, 7.145, 16.767], [4.693, -0.755, 21.119], [1.19, 5.933, 22.655], [6.444, 0.361, 20.836], [8.248, 0.242, 17.031], [2.876, 3.016, 18.504], [8.194, 0.678, 22.653], [3.086, 8.147, 18.47], [1.204, 9.519, 19.001], [8.017, 5.854, 14.968], [1.372, 7.074, 18.388], [1.193, 8.373, 22.591], [0.969, 5.529, 17.124], [8.194, -0.752, 21.119], [6.698, 6.665, 17.411], [8.195, 9.197, 18.863], [6.334, 8.254, 18.552], [2.944, 1.827, 22.229], [2.364, 8.199, 15.288], [2.438, 5.8, 12.43], [2.474, 2.202, 12.06], [2.623, 4.806, 14.415], [7.297, 9.772, 12.072], [6.994, 8.632, 14.84], [6.409, 1.55, 14.737], [9.968, 1.476, 16.894], [2.945, 4.55, 17.125], [10.575, 2.457, 14.805], [0.979, 7.345, 11.885], [10.075, 10.121, 14.015]]}, "run_times": ["melt and quench of 2 cells with the learned potential PET-MAD, 64 runs (156 atoms): 2,113 to 5,849 s each on 4 vCPUs (AMD EPYC, Intel Xeon).", "r²SCAN relaxation, 127 runs (156 atoms): 108 to 734 s each on 16 vCPUs (AMD EPYC, Intel Xeon).", "HSE06 single point, 4 runs (156 atoms): 373 to 751 s each on 16 vCPUs (AMD EPYC, Intel Xeon)."]}